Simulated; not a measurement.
{"formula": "La2Ir3Ge", "space_group": "R-3m", "property": "Bader charges", "method": {"name": "r²SCAN, with Bader's analysis of the density", "program": "our DFT code", "known_error": "In our tests on over 100 crystals, our DFT code's and VASP's mean charges of an element differed by 0.01 e in the median, and by about 0.3 e at most, in perchlorates, where our DFT code's match a calculation with all the electrons."}, "notes": ["A Bader charge is not an oxidation state: in a salt it's usually smaller, and in an alloy it also counts how the atoms share the space.", "Our own script averages the atoms' charges, and gives any maximum of the density on a bond between two like atoms of a non-metal or metalloid to those atoms.", "Electrons between the atoms, as in an electride, count as an atom's unless the density has a maximum there.", "The values leave out spin–orbit coupling."], "values": {"mean_charges_e": {"La": 1.42, "Ir": -0.97, "Ge": 0.08}, "mean_basin_volumes_Å3": {"La": 18.9, "Ir": 20.6, "Ge": 15.1}}, "structure": {"cell": {"a": 5.693, "c": 12.267}, "sites": [["La", "6c", 0, 0, 0.3739], ["Ir", "9d", 0.5, 0, 0.5], ["Ge", "3a", 0, 0, 0]], "relaxed_in": "r²SCAN", "starting_structure": "a calculated one from the Alexandria database"}, "ground_state": {"method": "r²SCAN", "program": "our DFT code", "energy_above_hull_meV_per_atom": 67, "magnetic_order": "none"}, "run_times": {"this_property": ["Our DFT code, r²SCAN single point with Bader charges (6 atoms, 784 k-points): 17 s on 4 vCPUs (AMD EPYC)."]}}